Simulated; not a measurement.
{"fragment": "SiHCH3", "formula": "SiCH4", "face": "CoSi₂(110)", "about": "Part of a network of reactions for the thermal atomic layer deposition of CoSi2 on itself. The slab was cut from the crystal at rev-vdW-DF2's lattice (a = 5.349 Å), and is 7.6 Å thick, with its lowest 60% of atoms held and Co and Si outermost. In rev-vdW-DF2 its surface energy is 16% above that of the lowest face that was tried, (111), at chemical potentials midway between those of the film's equilibria with its two neighbouring solids. In rev-vdW-DF2's tests of this slab with Cl, CO and an adatom, a finer k-mesh than the energies' moved an energy of adsorption by up to 0.03 eV (1.8%), a wider cell (where the site was the same) by 0.02 eV (1.3%), and more held layers by 0.03 eV (1.8%), where the percentages are of those energies' mean size.", "method": "Plane-wave PAW DFT. rev-vdW-DF2 made the structures and vibrations, from starts that learned potentials proposed, and r²SCAN+rVV10, optB88-vdW and RPBE are single points on those structures. optB88-vdW is close kin to rev-vdW-DF2, so their agreement shows little, and RPBE has no dispersion, so it binds large fragments too weakly. A star marks what is adsorbed. Each fragment is alone in its cell on a clean face, where a film that grows is crowded and rough. Energies are electronic, with no zero-point energy unless they say so. The slab is Co30Si60, with its lowest 54 atoms held, in a cell of 1.21 nm² by 25 Å, with a dipole correction. Its k-mesh is 2×2 shifted for structures and 3×3 shifted for energies, which are extrapolated from a Gaussian smearing of 0.2 eV. Each energy had a search for lower electronic states. rev-vdW-DF2's also tested for a magnet, and the other methods have spin only where it found one. Free molecules and solids were relaxed in rev-vdW-DF2 too, in cells and meshes of their own, and each method has one cutoff for them and the slab. Atoms count as bonded within 1.22 times the sum of their covalent radii plus 0.1 Å, and hollows of different stacking aren't told apart. Wavenumbers are with the slab held still, so by the reduced mass the stretch of a bond to one of its atoms is too low, by up to about half where that atom is much the lighter.", "search": "The learned potential PET-MAD relaxed 40 starts, which were made by docking it at random sites. It then tried 16 changes to the lowest. Another learned potential relaxed 96 more starts. DFT relaxed 5 of the proposed structures.", "known_errors": ["Against 9 binding energies of H, O and small molecules on Ru, Rh and Ir, derived from measurements, the mean absolute error was 0.33 eV (29% of the mean size) in rev-vdW-DF2, 0.49 (43%) in r²SCAN+rVV10, 0.33 (29%) in optB88-vdW and 0.29 (25%) in RPBE. In rev-vdW-DF2, all of them were too strong. RPBE's error is mostly that of NH₃ and two alkanes, which it binds too weakly or not at all. In rev-vdW-DF2, 7 differences between them of over 0.2 eV (0.61 on average) were 25% off, and 100% had the right sign. So rev-vdW-DF2 missed our pass mark (0.2 eV and 25%, with differences under 50% off and 85% right in sign). Trends between faces are barely tested. No measured case had a halogen, a precursor or a large ligand, or was on Mo or a compound.", "A random 75 early fragments were searched again, about three times as hard and from another seed. In rev-vdW-DF2 that found a state over 0.1 eV lower (3% of a mean formation energy) in 6 of them, by at most 0.8 eV. The larger ones among them had had about 50 to 65 starts on PET-MAD, where later ones have 112."], "first_starts_that_became_something_else_on_PET-MAD": {"SiCH3* + H*": 11}, "formation_energy_eV": {"reaction": "CH4(g) + SiH4(g) → SiHCH3* + 2 H2(g)", "rev-vdW-DF2": -0.63, "r²SCAN+rVV10": -0.83, "optB88-vdW": -0.48, "RPBE": -0.09, "range": "0.74 eV, 146% of their mean size (0.35 eV without RPBE)", "signs": "agree"}, "in_rev-vdW-DF2": {"bonded": "Si to 1 Co and 2 Si; H to 1 Co", "bonds_to_the_slab_Å": {"Si5–Co(s)": [2.25], "Si5–Si(s)": [2.44, 2.45], "H6–Co(s)": [1.6]}, "own_bonds_Å": {"C1–H2": 1.1, "C1–H3": 1.1, "C1–H4": 1.1, "C1–Si5": 1.88, "Si5–H6": 1.76}, "bader_charge_e": 0.08, "bader_charges_e": {"C1": -0.71, "H2": 0.04, "H3": 0.04, "H4": 0.04, "Si5": 1.09, "H6": -0.41}, "work_function_eV": {"clean": 5.09, "with_it": 4.6}, "d_band_centre_of_the_bonded_atoms_when_clean_eV": -1.17, "largest_move_of_a_slab_atom_Å": 0.14, "wavenumbers_cm-1": "94 96 132 171 230 258 537 698 744 751 912 1220 1390 1399 1609 2945 3026 3040", "poses_and_their_eV_above_it_on_the_structures_mesh": [["Si to 1 Co and 2 Si; H to 1 Co", 0.0], ["Si to 1 Co and 2 Si", 0.12], ["Si to 1 Co and 1 Si", 0.22], ["Si to 2 Si", 0.28]], "structure_Å": "C1 0.00 0.00 3.28; H2 -1.04 -0.33 3.38; H3 0.66 -0.74 3.76; H4 0.12 0.97 3.78; Si5 0.45 0.15 1.46; H6 2.09 0.71 1.72; Co(s) 2.15 0.74 0.12; Si(s) 1.40 -1.59 0.03; Si(s) 0.11 2.10 0.03"}, "run_times": ["a search for a fragment's poses with the learned potential PET-MAD (96 atoms): 315 s on 16 vCPUs (AMD EPYC).", "relaxations with a learned potential, and not DFT (96 atoms): 17 s on one shared H100.", "rev-vdW-DF2 relaxation of a slab, 6 runs (90 to 96 atoms): 25 to 259 s each on 16 vCPUs (AMD EPYC, Intel Xeon).", "rev-vdW-DF2 single point on a slab, with a search for lower electronic states, 3 runs (90 to 96 atoms): 59 to 470 s each on 16 vCPUs (AMD EPYC, Intel Xeon).", "r²SCAN+rVV10 single point on a slab, with a search for lower electronic states, 2 runs (90 to 96 atoms): 132 to 371 s each on 16 vCPUs (AMD EPYC, Intel Xeon).", "optB88-vdW single point on a slab, with a search for lower electronic states, 2 runs (90 to 96 atoms): 149 to 154 s each on 16 vCPUs (Intel Xeon).", "RPBE single point on a slab, with a search for lower electronic states, 2 runs (90 to 96 atoms): 38 to 80 s each on 16 vCPUs (AMD EPYC, Intel Xeon).", "rev-vdW-DF2 force constants of an adsorbate by finite differences in the DFT code (96 atoms): 1,012 s on 16 vCPUs (Intel Xeon)."]}